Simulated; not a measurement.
{"material": "amorphous In₆₈Mg₁₈Al₁₄ oxide", "nominal_atomic_percent": {"Al": 5.81, "In": 28.22, "Mg": 7.47, "O": 58.51}, "how_its_cells_were_made": "The learned potential PET-MAD-S 1.6 cooled 6 melts of about 100 atoms (starting temperature 3000 to 3500 K) at 67 to 200 K/ps, with its pressure corrected to DFT's, to 45% of their starting temperature, and then to 300 K in a few ps. VASP, in r²SCAN+rVV10 without spin, then relaxed each glass's atoms and volume at 0 K. Springs kept the hot anions from pairing. So fast a quench leaves more disorder than a real glass has, and the composition may really crystallise or unmix.", "cell": "Number 5 of 6. One cell's values scatter about the glass's.", "atoms_in_the_cell": {"Al": 6, "In": 28, "Mg": 7, "O": 58}, "structure": {"method": "A learned potential's quench, last relaxed in r²SCAN+rVV10 by our DFT code.", "cubic_cell_side_angstrom": 10.849, "positions_angstrom": {"Al": [[6.09, 8.05, 9.62], [2.24, 7.8, 7.87], [1.8, 3.85, 5.9], [2.93, 0.85, 0.23], [10.46, 6.46, 6.29], [3.17, 8.56, 10.67]], "In": [[7.47, 4.03, 2.01], [7.88, 3.76, 5.77], [5.2, 6.89, 1.85], [1.21, 1.71, 3.16], [2.06, 5.77, 1.45], [2.14, 6.91, 4.59], [10.56, 8.72, 3.36], [4.04, 3.27, 1.69], [1.24, 5.18, 8.53], [4.01, 10.24, 2.63], [3.61, 2.57, 8.51], [6.02, 5.09, 9.78], [0.81, 0.78, 8.42], [10.42, 4.36, 3.47], [6.91, 0.92, 7.5], [4.73, 8.85, 5.31], [4.08, 10.35, 8.16], [7.48, 8.66, 7.09], [9.35, 7.06, 1.13], [4.76, 5.68, 6.97], [8.73, 10.45, 10.03], [6.21, 1.69, 10.79], [7.75, 6.57, 4.51], [6.74, 1.54, 3.77], [9.21, 3.17, 8.67], [4.23, 1.93, 5.17], [0.82, 3.02, 0.43], [9.67, 0.54, 5.56]], "Mg": [[0.5, 10.1, 0.69], [4.93, 4.89, 4.2], [0.01, 8.23, 9.31], [8.72, 6.17, 8.57], [1.86, 10.24, 5.26], [7.15, 9.4, 3.43], [9.13, 1.07, 2.24]], "O": [[0.56, 7.24, 7.72], [3.42, 7.1, 0.67], [3.07, 6.27, 8.07], [0.29, 7.89, 5.15], [7.94, 4.57, 9.39], [4.59, 8.94, 9.71], [3.92, 5.33, 2.51], [5.71, 9.89, 6.95], [6.32, 6.84, 0.06], [6.31, 2.11, 5.87], [9.38, 10.41, 1.11], [1.82, 3.35, 7.64], [9.4, 5.38, 5.05], [5.18, 2.95, 3.46], [3.53, 3.94, 5.49], [0.21, 10.7, 3.89], [7.29, 9.24, 9.24], [1.94, 8.43, 9.49], [7.91, 1.46, 9.43], [8.51, 10.47, 7.04], [2.95, 9.02, 6.82], [6.42, 5.18, 5.69], [8.89, 2.28, 6.78], [2.95, 8.91, 4.06], [0.62, 0.28, 6.51], [4.98, 4.12, 8.33], [0.9, 6.05, 3.11], [6.18, 6.92, 8.22], [8.61, 7.96, 2.99], [10.12, 4.95, 7.81], [0.71, 3.02, 4.77], [4.48, 1.08, 1.18], [5.31, 1.2, 8.98], [1.36, 1.02, 1.07], [1.2, 5.51, 5.92], [3.05, 2.7, 10.58], [8.81, 7.13, 6.82], [10.7, 10.14, 9.55], [6.55, 5.67, 3.0], [8.34, 0.17, 3.91], [4.19, 6.71, 5.19], [5.84, 3.76, 0.56], [2.01, 3.54, 2.14], [3.49, 1.15, 6.91], [6.77, 8.3, 5.08], [2.82, 9.91, 0.88], [5.43, 10.74, 4.15], [7.39, 1.82, 1.66], [8.22, 3.17, 3.82], [5.58, 8.83, 2.33], [10.78, 2.25, 9.58], [2.87, 0.8, 3.98], [9.22, 5.12, 1.8], [1.03, 5.04, 10.61], [10.36, 2.6, 2.17], [2.63, 0.46, 9.36], [0.29, 8.22, 1.41], [9.31, 7.36, 9.99]]}}, "density": {"method": "The volume that VASP's r²SCAN+rVV10 gave after the learned potential's quench.", "known_error": "It was 4% from the measured density (root mean square) in 45 oxide glasses and dense films.", "g_per_cm3": 5.82}, "thermal_conductivity": {"method": "Calculated by the harmonic theory of Allen and Feldman, in r²SCAN+rVV10 without spin, by our plane-wave PAW DFT code. That relaxed the cell's atoms again at its volume, to 0.003 eV/Å, and found its force constants by perturbation theory, at 500 eV and Γ. They were interpolated to 4×4×4 wavevectors, with the long-ranged forces of the Born charges. A mode's diffusivity sums its couplings to the others by the heat flux, and we gave that sum's delta function a Gaussian's standard deviation of 1.1 meV, which is four spacings of the lower half of the modes. The modes have Bose–Einstein statistics, and the structure is frozen at every temperature. Anharmonicity, the long free paths of sound waves, any electrons' heat and a film's interfaces are left out.", "known_error": "It usually reads low, and it failed its check on films. For about 55 bulk oxide glasses at room temperature, it gave a median 0.8 of the measured value, and 0.65 to 1.1 for eight in ten. About a quarter of those were measured as diffusivities, which we multiplied by our own heat capacities. For 19 oxide and nitride films the median was 0.8 too, but that range was 0.5 to 1.6, and it predicted the changes between one laboratory's films no better than assuming none. In–Zn and In–Ga–Zn oxides read 0.45 to 0.75, and no oxide of Hf or Zr could be checked. Other temperatures are nearly unchecked, and the cold values can be much lower still, as Si₃N₄'s was at 100 K.", "at_300_k_w_per_m_k": 0.766, "along_x_y_and_z_at_300_k_w_per_m_k": [0.799, 0.747, 0.753], "by_temperature_w_per_m_k": {"100 K": 0.413, "150 K": 0.553, "200 K": 0.651, "250 K": 0.719, "300 K": 0.766, "400 K": 0.823, "500 K": 0.853, "600 K": 0.871}}, "dielectric_response": {"method": "Perturbation theory in r²SCAN+rVV10 by our DFT code, on a shifted 2×2×2 mesh, with the ions' part from the harmonic modes at Γ. One soft mode can dominate that part in a cell.", "known_error": "These weren't themselves checked against measurements. In 356 oxide cells both constants were a median 2% above those of a method in VASP, whose static constant erred by about 25% against measured oxides. That one was 1.6 to 1.8 times too high for five of nine films with much La or Zr, and only 0.4 to 0.6 of the four highest measured constants, those of Nb₂O₅, SrTa₂O₆, LaLuO₃ and a bismuth borate.", "electronic_dielectric_constant": 3.99, "static_dielectric_constant": 14.7, "mean_born_charges_e": {"Al": 2.78, "In": 3.17, "Mg": 2.07, "O": -2.07}}, "notes_on_the_results": {"remarks": ["1 of the 6 melts showed Bragg peaks at first, and ended amorphous only when cooled again, faster."]}, "run_times": ["r²SCAN+rVV10 relaxation, perturbation theory with a field and Allen–Feldman sums in our DFT code (99 atoms): 549 s on 16 vCPUs (AMD EPYC)."]}